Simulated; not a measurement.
{"formula": "C14H18O7", "space_group": "P2_1", "property": "relaxed structure and formation energy", "method": {"name": "r²SCAN+rVV10", "program": "dft", "known_error": "On molecular and organic crystals with hydrogen in our tests, none with a Hubbard U, it put 14 formation energies 0.1 eV per atom below their measured enthalpies, and made volumes 5% too small, on average. Its competing phases and elements may have used any of our builds. Put on one zero, their energies agreed within 0.13 meV per atom in nine of ten, but about one magnetic run in fifty ended in another state."}, "notes": ["The hull is built from a list of measured and predicted phases of these elements, in the same method. Most of those were relaxed by a learned potential and then loosely by DFT, which in a few left the potential's cell as it was.", "The formation energy leaves out zero-point energy, which matters with so much hydrogen.", "The cohesive energy is relative to free atoms, and not to free molecules.", "An organic compound can lie far above the hull and still keep, since its bonds change only over high barriers.", "The groups are judged by their atoms' distances, and leave out bonds to metals.", "A label such as C1 counts that element's sites, in the structure's order.", "The formation energy is relative to graphite, H₂ molecules and O₂ molecules.", "Our list of phases has no other structure of this formula, so none was compared.", "In a crystal of molecules, the gap in r²SCAN+rVV10 was typically 35 to 45% narrower than by G₀W₀ in our tests."], "structure": {"cell": {"a": 8.919, "b": 6.127, "c": 12.698, "beta": 102.3}, "sites": [["C", "2a", 0.0295, 0, 0.152], ["C", "2a", 0.1041, 0.2159, 0.7831], ["C", "2a", 0.0995, 0.2191, 0.1934], ["C", "2a", 0.183, 0.698, 0.5845], ["C", "2a", 0.1906, 0.8433, 0.5017], ["C", "2a", 0.2685, 0.7369, 0.688], ["C", "2a", 0.2735, 0.8693, 0.1279], ["C", "2a", 0.2713, 0.1996, 0.2445], ["C", "2a", 0.2838, 0.0287, 0.5219], ["C", "2a", 0.2853, 0.1894, 0.4331], ["C", "2a", 0.3469, 0.7765, 0.0406], ["C", "2a", 0.3527, 0.0864, 0.1653], ["C", "2a", 0.3629, 0.9193, 0.7082], ["C", "2a", 0.3711, 0.0645, 0.6252], ["H", "2a", -0.0084, 0.3565, 0.0553], ["H", "2a", 0.0349, 0.2815, 0.2514], ["H", "2a", 0.0832, 0.5277, 0.9003], ["H", "2a", 0.095, 0.1112, 0.851], ["H", "2a", 0.0955, 0.1171, 0.7109], ["H", "2a", 0.1094, 0.5554, 0.5688], ["H", "2a", 0.1255, 0.8154, 0.4204], ["H", "2a", 0.2153, 0.2989, 0.8001], ["H", "2a", 0.1771, 0.282, 0.4164], ["H", "2a", 0.2607, 0.6279, 0.7538], ["H", "2a", 0.252, 0.2942, 0.058], ["H", "2a", 0.2894, 0.7565, 0.1965], ["H", "2a", 0.3191, 0.3649, 0.2598], ["H", "2a", 0.3798, 0.3067, 0.456], ["H", "2a", 0.4278, 0.9501, 0.7892], ["H", "2a", 0.4443, 0.2079, 0.6407], ["H", "2a", 0.4714, 0.0542, 0.205], ["H", "2a", 0.4537, 0.2138, 0.9847], ["O", "2a", 0.0184, 0.8702, 0.2395], ["O", "2a", 0.0911, 0.3671, 0.1057], ["O", "2a", 0.1155, 0.899, 0.0823], ["O", "2a", 0.2788, 0.746, 0.9483], ["O", "2a", 0.3014, 0.0728, 0.339], ["O", "2a", 0.3538, 0.2252, 0.0754], ["O", "2a", 0.4952, 0.7438, 0.077]], "relaxed_in": "r²SCAN+rVV10", "before_relaxation": {"source": "a measured one from the Crystallography Open Database", "space_group": "P2_1", "cell": {"a": 8.965, "b": 6.46, "c": 12.795, "beta": 102.1}, "sites": [["C", "2a", 0.0292, 0, 0.1526], ["C", "2a", 0.0998, 0.2209, 0.7868], ["C", "2a", 0.1005, 0.2056, 0.1957], ["C", "2a", 0.1904, 0.7078, 0.582], ["C", "2a", 0.2, 0.8445, 0.5002], ["C", "2a", 0.2697, 0.7474, 0.6854], ["C", "2a", 0.2709, 0.8727, 0.1274], ["C", "2a", 0.2724, 0.1851, 0.2438], ["C", "2a", 0.2911, 0.0209, 0.5202], ["C", "2a", 0.2957, 0.1738, 0.4325], ["C", "2a", 0.3403, 0.7816, 0.0399], ["C", "2a", 0.3518, 0.0769, 0.1645], ["C", "2a", 0.3607, 0.9209, 0.7057], ["C", "2a", 0.3725, 0.0567, 0.6239], ["H", "2a", 0.0042, 0.3455, 0.0703], ["H", "2a", 0.0464, 0.2622, 0.2503], ["H", "2a", 0.0762, 0.5286, 0.8892], ["H", "2a", 0.0803, 0.1338, 0.8452], ["H", "2a", 0.0997, 0.1348, 0.7237], ["H", "2a", 0.1294, 0.5868, 0.5673], ["H", "2a", 0.144, 0.8177, 0.4298], ["H", "2a", 0.1993, 0.2885, 0.8088], ["H", "2a", 0.2036, 0.2624, 0.4207], ["H", "2a", 0.2613, 0.6555, 0.7418], ["H", "2a", 0.272, 0.2756, 0.0601], ["H", "2a", 0.2827, 0.7739, 0.1888], ["H", "2a", 0.3175, 0.3259, 0.2604], ["H", "2a", 0.3866, 0.2638, 0.4527], ["H", "2a", 0.4158, 0.9477, 0.7763], ["H", "2a", 0.4364, 0.1749, 0.6386], ["H", "2a", 0.4595, 0.046, 0.201], ["H", "2a", 0.4716, 0.2217, 0.9774], ["O", "2a", 0.0172, 0.8753, 0.2386], ["O", "2a", 0.0918, 0.3498, 0.1097], ["O", "2a", 0.1135, 0.9044, 0.0826], ["O", "2a", 0.2715, 0.7535, 0.9493], ["O", "2a", 0.3019, 0.0625, 0.3374], ["O", "2a", 0.3536, 0.2076, 0.0748], ["O", "2a", 0.4875, 0.7441, 0.0748]]}}, "values": {"formation_energy_eV_per_atom": -0.385, "energy_above_hull_meV_per_atom": 223, "cohesive_energy_eV_per_atom": 4.74, "band_gap_eV": 4.66, "gap_is_direct": false, "least_direct_gap_eV": 4.7, "density_g_per_cm3": 1.46, "volume_Å3_per_atom": 8.69, "magnetic_order": "none", "covalent_groups_of_non_metals_per_formula_unit": {"C14H18O7": 1}, "dimensions_of_bonding": 0, "is_polar": true, "nearest_neighbours_Å": {"H–O": 0.98, "C–H": 1.08, "C–O": 1.21, "C–C": 1.39}, "neighbours": {"C1": "1 H at 1.09 Å, 2 O at 1.39 and 1.43 Å and 1 C at 1.53 Å", "C2": "3 H at 1.09 Å and 1 O at 1.43 Å", "C3, C7, C8 and C12": "1 H at 1.09 to 1.10 Å, 1 O at 1.41 to 1.43 Å and 2 C at 1.51 to 1.54 Å", "C4, C5, C6, C13 and C14": "1 H at 1.08 to 1.09 Å and 2 C at 1.39 to 1.40 Å (C–C–C 120°)", "C9": "3 C (1 at 1.39, 1 at 1.40 and 1 at 1.50 Å)", "C10": "2 H at 1.10 Å (108° apart), 1 O at 1.43 Å and 1 C at 1.50 Å (O–C–C 109°)", "C11": "2 O at 1.21 and 1.32 Å (125° apart) and 1 C at 1.51 Å", "H1": "1 O at 0.98 Å, facing 1 O at 1.82 Å (O–H···O 147°)", "H2, H3, H4, H5, H6, H7, H8, H9, H10, H12, H13, H14, H15, H16 and H17": "1 C at 1.08 to 1.10 Å", "H11 and H18": "1 O at 0.98 to 1.00 Å, facing 1 O at 1.60 to 1.73 Å (O–H···O 146 to 166°)", "O1, O3 and O5": "2 C at 1.39 to 1.43 Å (114 to 115° apart)", "O2, O6 and O7": "1 H at 0.98 to 1.00 Å and 1 C at 1.32 to 1.43 Å", "O4": "1 C at 1.21 Å"}, "lowest_mixture_of_other_formulas": [{"formula": "H2O", "space_group": "R-3", "share_of_atoms": 0.538, "formation_energy_eV_per_atom": -1.067, "structure_is_from": "the Materials Project"}, {"formula": "C", "share_of_atoms": 0.333}, {"formula": "CH4", "space_group": "I-43m", "share_of_atoms": 0.128, "formation_energy_eV_per_atom": -0.258, "structure_is_from": "the Materials Project"}], "energy_above_that_mixture_meV_per_atom": 223}, "measured": ["Measured at 100 K: a = 8.965 Å, b = 6.460 Å, c = 12.795 Å and β = 102.10° (Hansen et al., The Journal of organic chemistry, 2015; COD 4030927). The relaxed volume is 6.4% smaller. In the measured cell, the relaxed fractional coordinates put every atom but H within 0.13 Å of its measured place, and every H within 0.29 Å. A measured place of H is often rough, above all where it was found with X-rays, which hardly see H and put it too near the atom that it is bonded to."], "notes_on_the_results": {"notes": ["DFT reaches this structure both by itself and after a learned potential has taken the relaxation's first steps. No distortion of lower symmetry was looked for, except any that an order of spins or orbitals brings, so the crystal may be unstable against one.", "Its volume ends 6% smaller than in the measured structure from which it began. The calculation leaves out thermal and zero-point expansion.", "The strongest bonds, judged by their lengths, form separate C₁₄H₁₈O₇ groups, and the shortest contact between those is H–O at 1.60 Å. Between atoms other than H it is O–O at 2.58 Å.", "No moments survive from a start with parallel spins.", "The band gap is indirect, from the zone-boundary point k = (0, 0, 0.5) to the zone-boundary point k = (0.5, 0.5, 0). The least direct gap lies at a point near k = (0.15, 0.38, −0.03). Here k is in the reciprocal axes of the conventional cell."]}, "run_times": {"relaxation_and_ground_state": ["The learned potential PET-MAD, first guess at the structure, which DFT may not use (78 atoms): 76 s on 4 vCPUs (AMD EPYC).", "r²SCAN+rVV10 single point, 2 runs (78 atoms, spin-polarised): 20 s (12 k-points) and 43 s (18 k-points) on 16 vCPUs.", "r²SCAN+rVV10 relaxation, 4 runs (78 atoms): from 22 s (60 k-points, 2 steps) to 51 s (12 k-points, 14 steps) on 16 vCPUs, summing to 2.5 min.", "r²SCAN+rVV10 single point with band energies, 2 runs (78 atoms, 18 k-points): 40 s (bands at 36 k-points) and 60 s (bands at 44 k-points) on 16 vCPUs.", "Together these used 88 vCPU-minutes."]}}